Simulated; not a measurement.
{"formula": "Cu3O3F", "space_group": "P-1", "property": "magnetic ground state among collinear orders", "method": {"name": "r²SCAN", "program": "dft", "known_error": "On insulators without a U in our tests, it told rightly whether a magnet has a net moment or is an antiferromagnet in 124 of 135, missed measured ordered moments by 0.4 μB on average, and gave an order to 9 of 22 that really have none. Its competing phases and elements may have used any of our builds. Put on one zero, their energies agreed within 0.13 meV per atom in nine of ten, but about one magnetic run in fifty ended in another state."}, "notes": ["The moments are spins alone, and a site's is that within a sphere whose radius is about 0.4 of its atom's shortest bond.", "A label such as Cu1 counts that element's sites, in the structure's order."], "caution": "Some of these results are doubtful; see the notes after them.", "structure": {"cell": {"a": 5.218, "b": 5.339, "c": 5.957, "alpha": 65.58, "beta": 76, "gamma": 87.61}, "sites": [["Cu", "2i", 0.0577, 0.2408, 0.0027], ["Cu", "2i", 0.1381, 0.7401, 0.4805], ["Cu", "2i", 0.4358, 0.3416, 0.2694], ["O", "2i", 0.1115, 0.5561, 0.2702], ["O", "2i", 0.2759, 0.068, 0.2206], ["O", "2i", 0.2347, 0.8299, 0.7179], ["F", "2i", 0.3808, 0.3499, 0.7297]], "relaxed_in": "r²SCAN", "starting_structure": "a calculated one from the Alexandria database"}, "values": {"magnetic_order": "antiferromagnetic", "kind_of_order_is_decided_in_this_method": true, "net_moment_μB_per_formula_unit": 0.0, "site_moments_μB": {"Cu1": [0.49, -0.49], "Cu2": [0.05, -0.05], "Cu3": [0.54, -0.54], "O2": [0.16, -0.16], "F": [0.08, -0.08]}, "list_of_orders": [{"order": "the ground state's order (spins opposed in none of the Cu1–Cu1 pairs at 2.67 Å, all at 2.81 Å, none of the Cu3–Cu3 pairs at 2.85 Å, none of the Cu1–Cu3 pairs at 3.05 Å, all at 3.57 Å and all of the Cu3–Cu3 pairs at 3.75 Å)", "energy_meV_per_magnetic_atom": -0.3}, {"order": "spins opposed in none of the Cu1–Cu1 pairs at 2.67 Å, none at 2.81 Å, none of the Cu3–Cu3 pairs at 2.85 Å, all of the Cu1–Cu3 pairs at 3.05 Å, all at 3.57 Å and none of the Cu3–Cu3 pairs at 3.75 Å", "energy_meV_per_magnetic_atom": 0}, {"order": "spins opposed in all of the Cu1–Cu1 pairs at 2.67 Å, none at 2.81 Å, none of the Cu3–Cu3 pairs at 2.85 Å, all of the Cu1–Cu3 pairs at 3.05 Å, all at 3.57 Å and none of the Cu3–Cu3 pairs at 3.75 Å", "energy_meV_per_magnetic_atom": 0.5}]}, "ground_state": {"method": "r²SCAN", "program": "dft", "energy_above_hull_meV_per_atom": 108}, "notes_on_the_results": {"notes": ["By their coarse meshes of k-points, the list's energies can be several meV off.", "Spins are parallel out to 2.68 Å, and opposed in all of the Cu1–Cu1 pairs at 2.80 Å and in none of the Cu3–Cu3 pairs at 2.86 Å.", "This is the lowest state found from 14 collinear starts. The list's distances and energies, per magnetic atom, are from rougher runs with fewer k-points, on the structure relaxed from parallel spins. With the two compared states relaxed and with the full k-points, this state lies 3.9 meV per magnetic atom below the state that parallel spins led to. Some spins of a parallel start turned over by themselves, so there is no relaxed parallel state to compare with. One of the rougher runs did end with its spins parallel, at +44 on the list's scale. The list leaves out further states, from +1.7 up. The atoms that count as magnetic here are 2/3 of the Cu.", "By our own fit to the orders' energies, the couplings compete. So a non-collinear order, which this search leaves out, may be lower.", "Without a U, the gap in r²SCAN of a compound with moments on an open d shell can be several times too narrow."]}}